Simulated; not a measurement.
{"formula": "ZnSiAs2", "space_group": "I-42d", "property": "point defect", "of": {"defect": "As on Si's site"}, "method": {"name": "HSE06 supercell at one k-point, with the atoms held where r²SCAN left them after a search in PBEsol, and corrected for its size", "program": "VASP 6.6.1, with our DFT code for the band gap and the permittivities, and pydefect 0.10.1 for the correction", "known_error": "This sort of defect wasn't checked systematically, but donors' levels deeper than 0.1 eV were 0.3 eV from measured ones on average, and anion vacancies' 0.5 eV."}, "notes": ["Charges from +1 to −1 were calculated, in a supercell of 48 atoms whose images lie 10.4 Å apart. There, at one mean-value k-point, away from Γ, VASP relaxed seven defect structures with PBEsol, and then, with r²SCAN, the best at each charge that the defect held. A relaxation stops, often at its first step in the second functional, once it is predicted to gain under 4 meV more in the first or 8 meV in the second, and that gain is counted. One that runs out of steps may have up to 50 meV left. The size correction (after Kumagai and Oba) uses a static permittivity of 12.6.", "Only the nearest neighbours are listed, so longer bonds may be left out.", "The remaining notes are on the crystal's structure and ground state.", "The gap in r²SCAN is typically 20 to 30% too narrow, by our tests."], "structure": {"cell": {"a": 5.606, "c": 10.926}, "sites": [["Zn", "4a", 0, 0, 0], ["Si", "4b", 0, 0, 0.5], ["As", "8d", 0.2628, 0.25, 0.125]], "relaxed_in": "r²SCAN", "starting_structure": "a calculated one from the Materials Project"}, "values": {"host_band_gap_eV": 1.77, "stable_charges": [1, 0, -1], "transition_levels": [{"charges": "+1/0", "above_valence_band_eV": 1.15, "below_conduction_band_eV": 0.61}, {"charges": "0/-1", "above_valence_band_eV": 1.54, "below_conduction_band_eV": 0.23}]}, "ground_state": {"method": "r²SCAN", "program": "our DFT code", "energy_above_hull_meV_per_atom": 0, "magnetic_order": "none"}, "notes_on_the_results": {"notes": ["VASP then ran HSE06 on three of the defect's structures and on the perfect cell, with the atoms held. Those are the states that were stable in r²SCAN or might become so, and the hybrid hasn't tested any other charge. The valence-band top is the perfect cell's highest level, moved by r²SCAN's step from its k-point to the true top, and the gap of 1.8 eV is HSE06's by our DFT code.", "As the Fermi level rises through the gap, the defect's charge goes from +1 to 0, then −1. (+1/0) lies 1.15 eV above the valence-band top and 0.61 eV below the conduction-band bottom. (0/−1) lies 1.54 eV above the valence-band top and 0.23 eV below the conduction-band bottom.", "Counting from the valence-band top, the study from r²SCAN's energies, in the same gap, has (+1/0) at 1.00 eV; (0/−1) at 1.42 eV.", "At a charge of +1, it has 4 As at 2.46 Å, where Si had 4 As at 2.37 Å. At a charge of 0, with one unpaired electron and 77% of the atoms' spin on five As, it has 4 As at 2.51 Å, where Si had 4 As at 2.37 Å. At a charge of −1, it has 4 As at 2.54 to 2.59 Å, where Si had 4 As at 2.37 Å."]}, "run_times": {"this_property": ["Our DFT code, r²SCAN single point (8 atoms, 75 k-points): 4 s on 4 vCPUs (AMD EPYC).", "Our DFT code, HSE06 single point with band energies (8 atoms, 5×5×5 k-mesh, bands at 3 k-points): 44 s on 16 vCPUs (AMD EPYC).", "Our DFT code, r²SCAN single point with band energies (8 atoms, 5×5×5 k-mesh, bands at 4 k-points): 4 s on 4 vCPUs (AMD EPYC).", "Our DFT code, r²SCAN DFPT Γ-point phonons, permittivity and Born charges with their ground state (8 atoms, 147 k-points, 9×9×9 k-mesh for the density and further k-points of its own for the field's response): 49 s on 16 vCPUs (AMD EPYC).", "pydefect, finite-size charge corrections, 15 runs: 1 to 3 s each on 4 vCPUs, summing to 29 s.", "Its runs, timed or not, include those on the perfect crystal, and the semilocal search for the defect's structures."]}}